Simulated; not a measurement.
{"formula": "HAsO3", "space_group": "P2_1/c", "property": "spin–orbit splittings at the band edges", "method": {"name": "r²SCAN with spin–orbit coupling", "program": "dft", "known_error": "In our tests on 11 semiconductors with no atom heavier than tellurium, r²SCAN's split-off energies were typically 5% under the measured ones (in Carrier and Wei, arXiv:cond-mat/0403409), while its gaps are usually too narrow, and its spin splittings have had only one test against measurement (Sakano et al., arXiv:1205.3005)."}, "notes": ["The bands, and so the gap, were made self-consistent with spin–orbit coupling, with no atom moved.", "The crystal has an inversion, which with time reversal keeps every level twofold, so no band's spins are split.", "Coordinates of k are in the reciprocal axes of the conventional cell.", "The remaining notes are on the crystal's structure and ground state.", "The gap in r²SCAN+rVV10 is typically 20 to 30% too narrow, by our tests."], "structure": {"cell": {"a": 6.104, "b": 8.129, "c": 5.019, "beta": 111.29}, "sites": [["H", "4e", 0.1501, 0.0736, 0.2473], ["As", "4e", 0.2553, 0.6881, 0.9087], ["O", "4e", 0.0592, 0.6974, 0.5177], ["O", "4e", 0.2437, 0.0213, 0.4306], ["O", "4e", 0.4455, 0.7044, 0.2854]], "relaxed_in": "r²SCAN+rVV10", "starting_structure": "a calculated one from the Alexandria database"}, "values": {"r²SCAN_gap_without_the_coupling_eV": 4.49, "r²SCAN_gap_with_the_coupling_eV": 4.49, "valence_top_at": "near k = (0.56, 0, −0.28)", "conduction_bottom_at": "Γ", "valence_spin_splitting_meV": 0, "valence_spin_splitting_coefficient_α_eV_Å": 0, "conduction_spin_splitting_meV": 0, "conduction_spin_splitting_coefficient_α_eV_Å": 0}, "ground_state": {"method": "r²SCAN+rVV10", "program": "dft", "energy_above_hull_meV_per_atom": 35, "magnetic_order": "none"}, "notes_on_the_results": {"notes": ["Without the coupling, neither edge is a threefold level that lies clear of the other bands, so no split-off energy is given."]}, "run_times": {"this_property": ["r²SCAN single point (20 atoms, 40 k-points): 12 s on 4 vCPUs (Intel Xeon).", "r²SCAN single point (20 atoms, 168 k-points): 10 s on 16 vCPUs (Intel Xeon).", "r²SCAN single point with band energies (20 atoms, 40 k-points, bands at 99 k-points): 13 s on 16 vCPUs (Intel Xeon).", "r²SCAN single point with band energies, 2 runs (20 atoms, 40 k-points): 13 s (bands at 10 k-points) and 25 s (bands at 32 k-points) on 4 vCPUs (Intel Xeon).", "r²SCAN+SOC single point with band energies (20 atoms, 40 k-points, with a search for the band edges over many further k-points): 29 s on 16 vCPUs (Intel Xeon).", "Together these used 17 vCPU-minutes."]}}